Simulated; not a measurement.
{"formula": "Ba3Ge6O12N2", "space_group": "P-3", "property": "Seebeck coefficient against doping and temperature", "of": {"carriers": "electrons"}, "method": {"name": "Boltzmann equation at a constant relaxation time, on HSE06's bands with spin–orbit coupling, as our own script fitted them to its levels and r²SCAN's", "program": "The DFT code and BoltzTraP2 26.3.1", "known_error": "In our only tests with gaps over 1 eV in r²SCAN, on three oxides and TiCoSb, whose gaps reach 2.2 eV, it fell short of all 14 measured coefficients, typically by a third."}, "notes": ["BoltzTraP2 interpolated the bands from 64 k-points that symmetry leaves distinct, and misses further points near the edges by about 2 meV.", "Each mass is that of one parabolic band with as many electrons and the same conductivity or Seebeck coefficient.", "The values without an axis are for grains of all orientations side by side.", "While one sign of carrier conducts, the coefficient depends on how the relaxation time changes with energy, and not on its length. The second set of values has scattering in proportion to the density of states, which in doped crystals missed measurements by more, nearly always falling short, and sometimes had the wrong sign.", "The highest power factor is sought among the dopings of 10¹⁷ to 10²¹ per cm³ that give the coefficient the carriers' own sign, and leave the Fermi level within 0.5 eV of the gap.", "Doping only moves the Fermi level in the static crystal's bands, which is crude at 10²¹ per cm³. Phonon drag and polarons are left out, and whether the crystal can be so doped or so heated isn't calculated.", "The remaining notes are on the crystal's structure and ground state.", "The gap in r²SCAN is typically 20 to 30% too narrow, by our tests."], "caution": "Some of these results are doubtful; see the notes after them.", "values": {"net_doping_per_cm3": [1e+18, 1e+19, 1e+20, 1e+21], "seebeck_coefficient_microvolt_per_K": {"300 K": [-378, -190, -57, null], "600 K": [-468, -274, -106, null], "900 K": [-522, -325, -146, null]}, "seebeck_coefficient_with_scattering_by_density_of_states_microvolt_per_K": {"300 K": [-328, -147, -35, null], "600 K": [-418, -226, -70, null], "900 K": [-470, -274, -101, null]}, "seebeck_coefficient_by_axis_microvolt_per_K": {"a": {"300 K": [-378, -190, -57, null], "600 K": [-468, -274, -107, null], "900 K": [-522, -326, -147, null]}, "c": {"300 K": [-377, -189, -56, null], "600 K": [-467, -272, -105, null], "900 K": [-520, -323, -144, null]}}, "conductivity_over_relaxation_time_1e18_per_ohm_m_s": {"300 K": [0.068, 0.67, 6.3, null], "600 K": [0.066, 0.65, 6.2, null], "900 K": [0.063, 0.63, 6.0, null]}, "conductivity_over_relaxation_time_by_axis_1e18_per_ohm_m_s": {"a": {"300 K": [0.07, 0.69, 6.6, null], "600 K": [0.068, 0.67, 6.4, null], "900 K": [0.065, 0.65, 6.2, null]}, "c": {"300 K": [0.064, 0.63, 5.9, null], "600 K": [0.062, 0.61, 5.8, null], "900 K": [0.059, 0.59, 5.6, null]}}, "fermi_level_above_the_conduction_band_bottom_eV": {"300 K": [-0.05, 0.02, 0.18, null], "600 K": [-0.15, -0.02, 0.17, null], "900 K": [-0.28, -0.09, 0.15, null]}, "conductivity_mass_in_electron_masses": {"300 K": [0.41, 0.42, 0.44, null], "600 K": [0.43, 0.43, 0.45, null], "900 K": [0.45, 0.45, 0.47, null]}, "seebeck_mass_in_electron_masses": {"300 K": [0.41, 0.41, 0.42, null], "600 K": [0.41, 0.41, 0.42, null], "900 K": [0.41, 0.42, 0.42, null]}, "highest_power_factor_over_relaxation_time_1e10_W_per_m_K2_s": {"300 K": 2.6, "600 K": 7.2, "900 K": 13}, "doping_at_that_power_factor_per_cm3": {"300 K": 2e+19, "600 K": 6e+19, "900 K": 1e+20}, "seebeck_coefficient_at_that_power_factor_microvolt_per_K": {"300 K": -130, "600 K": -135, "900 K": -138}, "gap_of_these_bands_eV": 4.96}, "structure": {"cell": {"a": 7.774, "c": 6.648}, "sites": [["Ba", "1a", 0, 0, 0], ["Ba", "2d", "1/3", "2/3", 0.1062], ["Ge", "6g", 0.1624, 0.4035, 0.6176], ["O", "6g", 0.0218, 0.3168, 0.3913], ["O", "6g", 0.0469, 0.3571, 0.8454], ["N", "2d", "1/3", "2/3", 0.5621]], "relaxed_in": "r²SCAN", "starting_structure": "a guess, made by putting other elements into another crystal's structure, and relaxing or resizing it with learned potentials"}, "ground_state": {"method": "r²SCAN", "program": "dft", "energy_above_hull_meV_per_atom": 0, "magnetic_order": "none"}, "notes_on_the_results": {"notes": ["The bands are r²SCAN's, corrected by a fit to HSE06's own levels at 34 k-points. Near the edges the fit misses a point that is left out of it by about 2 meV, on average.", "The bands have a gap of 4.96 eV, against a gap of 3.89 eV in r²SCAN with spin–orbit coupling.", "Within 0.3 eV of their bottom, the conduction bands have minima at Γ (one valley).", "A null Seebeck coefficient at one doping is where the Fermi level would lie over 0.5 eV beyond the gap, which wasn't calculated."]}, "run_times": {"this_property": ["r²SCAN+SOC single point with band energies, 5 runs (23 atoms, 36 k-points): from 14 s (bands at 4 k-points) to 45 s (bands at 63 k-points) on 16 vCPUs, summing to 2.2 min.", "Gaussian-process model of a hybrid's correction to the bands, 3 runs: 1 s each on 4 vCPUs (AMD EPYC), summing to 3 s.", "HSE06+SOC single point with band energies, 4 runs (23 atoms, 12 k-points, light settings): from 2.1 min (bands at 6 k-points) to 3.0 min (bands at 9 k-points) on 32 vCPUs (Intel Xeon), summing to 11 min.", "BoltzTraP2, band interpolation and Boltzmann transport (23 atoms, 15 bands, 64 irreducible k-points): 5 s on 4 vCPUs (AMD EPYC).", "BoltzTraP2, band interpolation and search for valleys (23 atoms, 15 bands, 64 irreducible k-points): 2 s on 4 vCPUs (AMD EPYC).", "Together these used 6.2 vCPU-hours."]}}